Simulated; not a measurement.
{"formula": "CoPdSe3", "space_group": "P-1", "property": "relaxed structure and formation energy", "method": {"name": "r²SCAN", "program": "dft", "known_error": "On magnetic metals in our tests, it missed measured formation enthalpies by 0.08 eV per atom and volumes by 2% on average. Its competing phases and elements may have used any of our builds. Put on one zero, their energies agreed within 0.13 meV per atom in nine of ten, but about one magnetic run in fifty ended in another state."}, "notes": ["A learned potential took the relaxation's first steps, and DFT finished it. No distortion of lower symmetry was looked for, except any that an order of spins or orbitals brings, so the crystal may be unstable against one.", "The hull is built from a list of measured and predicted phases of these elements, in the same method. Most of those were relaxed by a learned potential and then loosely by DFT, which in a few left the potential's cell as it was.", "In our tests the cohesive energies of 22 transition metals missed by 0.4 eV per atom on average, and a compound carries its elements' errors in proportion.", "The states at the Fermi level are averaged over about 0.1 eV.", "A label such as Se1 counts that element's sites, in the structure's order.", "Our list of phases has no other structure of this formula, so none was compared.", "Without a U, r²SCAN can turn an insulating sulfide or selenide with moments into a metal, as r²SCAN did GaV₄S₈ in our tests, though most such metals had no gap in HSE06 either.", "r²SCAN can give a metal moments that are too large, or that the real one lacks, and can choose the wrong order."], "caution": "Some of these results are doubtful; see the notes after them.", "values": {"formation_energy_eV_per_atom": -0.246, "energy_above_hull_meV_per_atom": 111, "cohesive_energy_eV_per_atom": 3.53, "band_gap_eV": 0.0, "states_at_fermi_level_per_eV_per_atom": 0.48, "unenhanced_sommerfeld_coefficient_mJ_per_K2_per_mol_of_atoms": 1.13, "density_g_per_cm3": 6.96, "volume_Å3_per_atom": 19.18, "magnetic_order": "ferromagnetic", "kind_of_order_is_decided_in_this_method": false, "net_moment_μB_per_formula_unit": 1.08, "dimensions_of_bonding": 3, "is_polar": false, "nearest_neighbours_Å": {"Co–Se": 2.3, "Pd–Se": 2.49}, "neighbours": {"Co": "5 Se at 2.30 to 2.40 Å", "Pd": "5 Se at 2.49 to 2.70 Å and 1 Pd at 3.02 Å", "Se1": "1 Co at 2.30 Å, 2 Pd at 2.49 and 2.52 Å and 1 Se at 2.55 Å", "Se2": "1 Co at 2.30 Å and 2 Pd at 2.51 and 2.55 Å", "Se3": "3 Co (1 at 2.35, 1 at 2.36 and 1 at 2.40 Å) and 1 Pd at 2.70 Å"}, "shortest_distances_of_other_pairs_Å": {"Co–Co": 3.54, "Co–Pd": 3.75}, "lowest_mixture_of_other_formulas": [{"formula": "CoSe2", "space_group": "Pnnm", "share_of_atoms": 0.6, "formation_energy_eV_per_atom": -0.335, "structure_is_from": "the Materials Project"}, {"formula": "PdSe", "space_group": "P4_2/m", "share_of_atoms": 0.4, "formation_energy_eV_per_atom": -0.389, "structure_is_from": "the Materials Project"}], "energy_above_that_mixture_meV_per_atom": 111}, "structure": {"cell": {"a": 3.754, "b": 6.665, "c": 7.953, "alpha": 82.78, "beta": 76.7, "gamma": 85.32}, "sites": [["Co", "2i", 0.1821, 0.3548, 0.166], ["Pd", "2i", 0.4765, 0.1427, 0.6357], ["Se", "2i", 0.0382, 0.3171, 0.4651], ["Se", "2i", 0.0847, 0.017, 0.1768], ["Se", "2i", 0.3439, 0.4251, 0.8607]], "relaxed_in": "r²SCAN", "before_relaxation": {"source": "a calculated one from the Alexandria database", "space_group": "C2/m", "cell": {"a": 15.5, "b": 3.727, "c": 6.733, "beta": 96.41}, "sites": [["Co", "4i", 0.1674, 0, 0.3608], ["Pd", "4i", 0.4315, 0, 0.1427], ["Se", "4i", 0.0186, 0, 0.3184], ["Se", "4i", 0.1645, 0, 0.0196], ["Se", "4i", 0.3193, 0, 0.4277]]}}, "notes_on_the_results": {"notes": ["The crystal's relaxation began in space group C2/m with 10 atoms in the primitive cell, and didn't keep that symmetry.", "Through its 5 Se, Co shares edges with 2 Co, and corners with 2 Co (Co–Se–Co 104°) and 7 Pd. Through its 5 Se, Pd shares edges with 2 Pd, and corners with 7 Co.", "The formation energy is relative to ferromagnetic fcc Co (lower in r²SCAN than its usual form), fcc Pd (ferromagnetic in r²SCAN, unlike the real metal; the moments lower that metal by about 10 meV per Pd atom) and trigonal Se.", "The magnetic order is undecided, since the lowest states are too close to rank with confidence."]}, "run_times": {"relaxation_and_ground_state": ["The learned potential PET-OMat, first guess at the structure, which DFT may not use (10 atoms): 14 s on 4 vCPUs (AMD EPYC).", "r²SCAN single point, 2 runs (10 atoms): 28 s (240 k-points, light settings) and 33 s (48 k-points, spin-polarised) on 4 vCPUs (Intel Xeon).", "r²SCAN single point, 31 runs (spin-polarised): from 12 s (10 atoms, 240 k-points, light settings) to 6.0 min (20 atoms, 280 k-points) on 16 vCPUs, summing to 24 min.", "r²SCAN relaxation, 6 runs (spin-polarised): from 26 s (10 atoms, 200 k-points, 7 steps) to 2.6 min (20 atoms, 120 k-points, 6 steps) on 16 vCPUs (AMD EPYC), summing to 7.4 min.", "r²SCAN single point with band energies (10 atoms, 520 k-points, bands at 634 k-points, spin-polarised): 63 s on 16 vCPUs (AMD EPYC).", "Together these used 8.6 vCPU-hours."]}}